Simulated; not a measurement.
{"formula": "Sr4Ag", "space_group": "I4/m", "property": "relaxed structure and formation energy", "method": {"name": "r²SCAN", "program": "dft", "known_error": "On alloys and other crystals with few anions or none in our tests, it missed measured formation enthalpies by 0.05 eV per atom and volumes by 1.5% on average. Its competing phases and elements may have used any of our builds. Put on one zero, their energies agreed within 0.13 meV per atom in nine of ten, but about one magnetic run in fifty ended in another state."}, "notes": ["A learned potential took the relaxation's first steps, and DFT finished it. No distortion of lower symmetry was looked for, except any that an order of spins or orbitals brings, so the crystal may be unstable against one.", "The hull is built from a list of measured and predicted phases of these elements, in the same method. Most of those were relaxed by a learned potential and then loosely by DFT, which in a few left the potential's cell as it was.", "In our tests the cohesive energies of 22 transition metals missed by 0.4 eV per atom on average, and a compound carries its elements' errors in proportion.", "The states at the Fermi level are averaged over about 0.1 eV.", "The formation energy is relative to fcc Sr (ferromagnetic in r²SCAN, unlike the real metal; the moments lower that metal by about 8 meV per Sr atom) and fcc Ag."], "caution": "Some of these results are doubtful; see the notes after them.", "values": {"formation_energy_eV_per_atom": -0.071, "energy_above_hull_meV_per_atom": 47, "cohesive_energy_eV_per_atom": 2.08, "band_gap_eV": 0.0, "states_at_fermi_level_per_eV_per_atom": 0.93, "unenhanced_sommerfeld_coefficient_mJ_per_K2_per_mol_of_atoms": 2.19, "density_g_per_cm3": 3.38, "volume_Å3_per_atom": 45.03, "magnetic_order": "ferromagnetic", "kind_of_order_is_decided_in_this_method": false, "net_moment_μB_per_formula_unit": 0.16, "dimensions_of_bonding": 3, "is_polar": false, "nearest_neighbours_Å": {"Sr–Ag": 3.43}, "neighbours": {"Sr": "2 Ag at 3.43 Å (73° apart) and 10 Sr at 3.89 to 4.39 Å [distorted anticuboctahedron]", "Ag": "8 Sr at 3.43 Å [cube]"}, "energy_above_that_mixture_meV_per_atom": 47}, "structure": {"cell": {"a": 10.484, "c": 4.097}, "sites": [["Sr", "8h", 0.2459, 0.4351, 0], ["Ag", "2a", 0, 0, 0]], "relaxed_in": "r²SCAN", "before_relaxation": {"source": "a calculated one from the Alexandria database", "space_group": "I4/m", "cell": {"a": 10.44, "c": 4.083}, "sites": [["Sr", "8h", 0.2422, 0.4315, 0], ["Ag", "2a", 0, 0, 0]]}}, "notes_on_the_results": {"notes": ["Another structure of this formula, one from Alexandria in space group Fdd2, lies 11 meV per atom below the crystal. That structure has a formation energy of −0.082 eV per atom and 49.7 Å³ per atom, and is listed with 10 atoms in its primitive cell. On its own mesh of k-points, that structure's gap is zero in r²SCAN.", "The magnetic order is undecided, since no order with opposed spins was tried. DFT often gives a metal weak moments that the real one lacks, so this one's may not be real."]}, "run_times": {"relaxation_and_ground_state": ["The learned potential PET-MAD, first guess at the structure, which DFT may not use (5 atoms): 13 s on 4 vCPUs (AMD EPYC).", "r²SCAN single point, 4 runs (5 atoms): from 12 s (160 k-points, light settings) to 40 s (48 k-points, spin-polarised) on 4 vCPUs (Intel Xeon), summing to 88 s.", "r²SCAN relaxation, 3 runs (5 atoms): from 10 s (375 k-points, 4 steps) to 38 s (160 k-points, spin-polarised, 4 steps) on 16 vCPUs (Intel Xeon), summing to 75 s.", "r²SCAN relaxation (5 atoms, 160 k-points, 4 steps): 26 s on 4 vCPUs (Intel Xeon).", "r²SCAN single point with band energies (5 atoms, 375 k-points, bands at 166 k-points, spin-polarised): 33 s on 16 vCPUs (Intel Xeon).", "Together these used 37 vCPU-minutes."]}}